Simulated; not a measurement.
{"formula": "TiNbNi", "space_group": "Fmmm", "property": "Bader charges", "method": {"name": "r²SCAN, with Bader's analysis of the density", "program": "our DFT code", "known_error": "In our tests on over 100 crystals, our DFT code's and VASP's mean charges of an element differed by 0.01 e in the median, and by about 0.3 e at most, in perchlorates, where our DFT code's match a calculation with all the electrons."}, "notes": ["A Bader charge is not an oxidation state: in a salt it's usually smaller, and in an alloy it also counts how the atoms share the space.", "Our own script averages the atoms' charges, and gives any maximum of the density on a bond between two like atoms of a non-metal or metalloid to those atoms.", "Electrons between the atoms, as in an electride, count as an atom's unless the density has a maximum there."], "structure": {"cell": {"a": 4.906, "b": 8.186, "c": 8.999}, "sites": [["Ti", "8i", 0, 0, 0.1569], ["Nb", "8h", 0, 0.3418, 0], ["Ni", "8f", 0.25, 0.25, 0.25]], "relaxed_in": "r²SCAN", "starting_structure": "a calculated one from the Alexandria database"}, "values": {"mean_charges_e": {"Ti": 1.17, "Nb": 0.18, "Ni": -1.35}, "mean_basin_volumes_Å3": {"Ti": 11.2, "Nb": 18.1, "Ni": 15.8}}, "ground_state": {"method": "r²SCAN", "program": "our DFT code", "energy_above_hull_meV_per_atom": 22, "magnetic_order": "none"}, "run_times": {"this_property": ["Our DFT code, r²SCAN single point with Bader charges (6 atoms, 1,024 k-points): 24 s on 4 vCPUs (AMD EPYC)."]}}